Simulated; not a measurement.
{"formula": "LiPbMnO4", "space_group": "Imma", "property": "refractive index and optical absorption", "method": {"name": "r²SCAN+U by independent particles, moved to HSE06's gap, without excitons, local fields, phonons or spin–orbit coupling", "program": "dft", "known_error": "We have no test on magnets, and in our tests on 54 other crystals with direct gaps over 1.2 eV, it missed the refractive index measured below the gap by 3% on average."}, "notes": ["The onsets share the error of HSE06's gap. In our tests on 44 magnetic insulators of 3d metals, HSE06 missed the measured gap, mostly an edge of absorption, by 0.7 eV on average, and was usually too wide.", "The remaining notes are on the crystal's structure and ground state.", "In our tests on oxides, the gap in r²SCAN with a U missed measured ones by 0.5 eV on average, and was about as often too wide as too narrow.", "r²SCAN+U can choose the wrong magnetic order, or give one to a crystal that really has none."], "caution": "Some of these results are doubtful; see the notes after them.", "structure": {"cell": {"a": 5.827, "b": 6.434, "c": 9.296}, "sites": [["Li", "4e", 0, 0.25, 0.6304], ["Pb", "4a", 0, 0, 0], ["Mn", "4c", 0.25, 0.25, 0.25], ["O", "8h", 0, 0.0469, 0.2396], ["O", "8i", 0.2454, 0.25, 0.0026]], "relaxed_in": "r²SCAN+U (U = 1.7 eV on Mn)", "starting_structure": "a calculated one from the Alexandria database"}, "values": {"refractive_index_at_long_wavelengths": 2.09, "electronic_permittivity": 4.38, "refractive_index_at_589_nm": 2.19, "refractive_index_at_589_nm_by_polarisation": {"along a": 2.27, "along b": 2.23, "along c": 2.07}, "birefringence_at_long_wavelengths": 0.193, "birefringence_at_589_nm": 0.204, "abbe_number": null, "onset_of_direct_absorption_at_1_per_μm_eV": 2.8, "onset_above_band_gap_eV": 0.87, "onset_of_direct_absorption_at_10_per_μm_eV": 4.09, "direct_absorption_at_589_nm_per_μm": 0.025, "efficiency_of_an_ideal_solar_cell_0.5_μm_thick_by_direct_absorption_percent": 6.2}, "ground_state": {"method": "r²SCAN+U", "program": "dft", "energy_above_hull_meV_per_atom": 125, "magnetic_order": "antiferromagnetic"}, "notes_on_the_results": {"notes": ["Every transition is moved up by 1.05 eV, which makes the least direct gap 2.04 eV, as in HSE06. The band gap in HSE06 is 1.93 eV, and without phonons nothing is absorbed between the two.", "The transition across r²SCAN+U's least direct gap, at Γ, is forbidden or nearly so: its Kane energy 2|p|²/m is under 0.01 eV. The first transition at that point whose mean Kane energy is 1 eV or more lies 1.60 eV higher.", "Direct absorption that is under 1 per μm, but can still matter in a thick piece, begins at the least direct gap of 2.04 eV.", "Some polarisation reaches 1 per μm at 2.78 eV, and at 2.92 eV all of them do, a spread of 0.14 eV. By axis, it is first reached at 2.89 eV along a, 2.92 eV along b and 2.78 eV along c.", "Up to 9 eV, the mean ε₂, smoothed by 0.1 eV, has peaks of 0.67 at 3.0 eV, 5.1 at 4.8 eV, 4.3 at 6.3 eV and 4.5 at 7.7 eV.", "Light of 589 nm lies above the direct gap, so the index there is the real part of a complex one, which we haven't tested and which can change fast with the wavelength. The mean index rises by 0.0919 from 656 to 486 nm, for an Abbe number of 13.0, which doesn't count, since the crystal absorbs at or near those wavelengths.", "Sunlight (AM1.5G) offers 16.1 mA/cm² above the band gap of 1.93 eV, of which a film 500 nm thick on a mirror, with no reflection at its front, absorbs 4.2 by direct transitions. With only the radiative loss of a perfect absorber with that gap, a film's efficiency would be 6.2%. That is as uncertain as the absorption near the edge.", "The shift exceeds the gap that it corrects, so the strength of the absorption near the edge is uncertain. Where that absorption is strong, the index is uncertain too, even at long wavelengths. In a magnet one shift for all transitions is crude, and those within an ion's own shell, which colour many such crystals, are missing. If p, d or f levels of Pb form a band edge, spin–orbit coupling mixes them, which can brighten a weak or forbidden transition, though not one that parity forbids, and can shrink the spread between polarisations."]}, "run_times": {"this_property": ["HSE06 single point with band energies (14 atoms, 48 k-points, bands at 2 k-points, spin-polarised): 35 s on 16 vCPUs (Intel Xeon).", "r²SCAN+U single point with independent-particle optics (14 atoms, 240 k-points, 60-point k-mesh for the optics, 106 bands, k·p interpolation between the k-points, spin-polarised): 50 s on 16 vCPUs (Intel Xeon).", "r²SCAN+U single point with independent-particle optics (14 atoms, 240 k-points, 1 k-point for the optics, 29 empty bands, spin-polarised): 61 s on 16 vCPUs (Intel Xeon).", "Together these used 39 vCPU-minutes."]}}